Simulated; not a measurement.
{"formula": "SrGa2Si2O8", "space_group": "C2/c", "property": "point defect", "of": {"defect": "Ga on Si's site", "site": ["Si", "8f", 0.1444, 0.4215, 0.9021]}, "method": {"name": "r²SCAN supercell at one k-point, searched from several starting structures in PBEsol, relaxed in VASP, given its energies by single points in our DFT code, corrected for its size, and set against HSE06's band edges", "program": "VASP 6.6.1 for the supercells' structures, with our DFT code for their energies, our DFT code for the band edges and the permittivity, and pydefect 0.10.1 for the correction", "known_error": "This sort of defect wasn't checked systematically, but donors' levels deeper than 0.1 eV were 0.4 eV from measured ones on average, and anion vacancies' 0.6 eV, and localised holes were up to 0.8 eV too deep; formation energies were 0.5 eV off for Schottky and Frenkel pairs, nearly all in halides, and a like calculation of neutral oxygen vacancies was 0.8 eV off. All those tests but the oxygen vacancies' had VASP's energies for the supercells, and not our DFT code's. The cells weren't relaxed again in our DFT code, which would usually change the energies only slightly. A capture's relaxation and emission peak are more sensitive to that."}, "notes": ["No charge more negative than −1 was calculated, so any level at which this Ga takes electrons into its own s shell is missing. Only the nearest neighbours are listed, so longer bonds may be left out. HSE06 often makes so wide a gap too narrow, by a few tenths of an eV or, in the widest, by over 2 eV, so levels may lie further from one edge or both than is given, and one just inside the true gap may be missed. The edges' error also passes into the formation energies of charged states, and of those with a shallow or localised carrier.", "The remaining notes are on the crystal's structure and ground state.", "A real form can lie above another if it is made at high pressure or temperature. DFT can also misrank two forms, as r²SCAN puts rutile above anatase, and hcp Co above bcc.", "The gap in r²SCAN is typically 20 to 30% too narrow, by our tests."], "caution": "Some of these results are doubtful; see the notes after them.", "structure": {"cell": {"a": 13.253, "b": 13.169, "c": 8.504, "beta": 99.93}, "sites": [["Sr", "8f", 0.1842, 0.2463, 0.1993], ["Ga", "8f", 0.0799, 0.3735, 0.5242], ["Ga", "8f", 0.1301, 0.0713, 0.8804], ["Si", "8f", 0.0792, 0.1396, 0.508], ["Si", "8f", 0.1444, 0.4215, 0.9021], ["O", "8f", 0.0439, 0.1339, 0.9973], ["O", "8f", 0.059, 0.3743, 0.9977], ["O", "8f", 0.1076, 0.2503, 0.4405], ["O", "8f", 0.1189, 0.0647, 0.3795], ["O", "8f", 0.1356, 0.4568, 0.392], ["O", "8f", 0.1414, 0.1267, 0.6884], ["O", "8f", 0.1474, 0.3712, 0.729], ["O", "8f", 0.2503, 0.3751, 0.0061]], "relaxed_in": "r²SCAN", "starting_structure": "a measured one from the Crystallography Open Database"}, "values": {"host_band_gap_eV": 5.86, "stable_charges": null, "transition_levels": [{"charges": "+2/+1", "above_valence_band_eV": null, "below_conduction_band_eV": null}, {"charges": "+1/0", "above_valence_band_eV": null, "below_conduction_band_eV": null}, {"charges": "0/-1", "above_valence_band_eV": 1.97, "below_conduction_band_eV": 3.9, "kind": "hole localised at the defect"}], "formation_energy_with_fermi_level_at_valence_band_top_eV": {"+2": null, "+1": null, "0": 2.07, "-1": 4.04}, "formation_energy_with_fermi_level_in_mid_gap_eV": 1.11, "growth_for_these_energies": {"favours_the_defect": "most", "chemical_potentials_from_elements_at_0_K_eV": {"Ga": -3.57, "Si": -6.95}, "in_equilibrium_with": ["O₂ gas at 1000 K and 1 bar", "solid Ga₂O₃ from the Materials Project", "solid SrSiO₃ from the Materials Project"]}, "opposite_growth": {"chemical_potentials_from_elements_at_0_K_eV": {"Ga": -0.09, "Si": -2.17}, "in_equilibrium_with": ["solid SiO₂ from the Materials Project", "solid SrSiO₃ from the Materials Project", "solid GaO from our own calculations"], "adds_to_formation_energy_eV": 1.31}, "unpaired_electrons": {"+2": null, "+1": 0, "0": 1, "-1": 0}, "capture_of_a_carrier": {"charge_before": 0, "captures": "electron", "zero_phonon_line_eV": 3.9, "relaxation_energy_eV": 1.41, "mean_phonon_energy_meV": 53, "huang_rhys_factor": 26.4, "classical_barrier_to_nonradiative_capture_eV": 1.1, "emission_peak_if_radiative_eV": 2.49, "emission_width_at_300_K_eV": 0.73}}, "ground_state": {"method": "r²SCAN", "program": "our DFT code", "energy_above_hull_meV_per_atom": 19, "magnetic_order": "none"}, "notes_on_the_results": {"notes": ["From another starting structure this defect rearranged the whole cell, so a lower form exists, its energies are upper limits, and its levels may be wrong.", "Charges from +3 to −1 were calculated, in a supercell of 104 atoms whose images lie 11.8 Å apart. There, at one mean-value k-point, away from Γ, VASP relaxed 19 defect structures with PBEsol, and then, with r²SCAN, the best at each charge that the defect held. A relaxation stops, often at its first step in the second functional, once it is predicted to gain under 4 meV more in the first or 8 meV in the second, and that gain is counted. One that runs out of steps may have up to 50 meV left. The size correction (after Kumagai and Oba) uses a static permittivity of 5.7 to 10.9 by axis. Of two sites it is on the one that is lowest at a charge of −1, by 0.19 eV in PBEsol. Its other charges were started only there, and on another site its levels may differ.", "Aligned by the mean electrostatic potential, HSE06's valence-band top lies 0.83 eV below r²SCAN's, and its conduction-band bottom 0.37 eV above r²SCAN's, whose gap is 4.66 eV with the supercell's settings. Unless it is said below, a deep level stays put while those edges move, so its depth changes by that edge's shift.", "The formation energies and levels are from single points in our DFT code with r²SCAN, at the same k-point, on the structures that VASP relaxed: the perfect cell's and the defect's at charges of +3, +2, +1, 0 and −1, and also as the trapped hole distorts it. The elements' energies are our DFT code's too, as the chemical potentials are. The structures, the spins, the orbitals that decide which states count and the relaxation that follows a capture are VASP's. So are r²SCAN's own gap and band edges above, and the energy by which the perfect crystal traps a carrier, which therefore compares only roughly with the energies here.", "At the level (0/−1) the hole is localised on a single O (one with 2 Ga and 1 Sr neighbours). Its energy is taken from the orbital that it empties, in the distorted cell with that orbital filled, since r²SCAN would spread it out, and moves with the valence-band top from r²SCAN to HSE06.", "At a charge of −1, it has 4 O at 1.81 to 1.86 Å, where Si had 4 O at 1.61 to 1.64 Å. At a charge of +2, with one unpaired electron and 95% of the atoms' spin on two O, it has 4 O at 1.81 to 1.96 Å, where Si had 4 O at 1.61 to 1.64 Å (of which 1 O is now 2.40 Å away), and lies 0.9 Å off the site, and 2 O atoms have moved 1.4 to 1.7 Å off their sites, and two O have formed a bond of 1.36 Å. At a charge of 0 the defect has the localised hole. 86% of its orbital is on one O. The O's 2 bonds to Ga, of 1.80 to 1.84 Å, lengthen by 0.11 Å, and its bond to Sr, of 2.62 Å, lengthens by 0.32 Å. The O moves 0.22 Å relative to those neighbours.", "At a charge of +1 it or the atoms near it can rearrange, but the best such structure that was found misses being stable by 0.60 eV where it comes nearest: it has 5 O at 1.83 to 2.07 Å, where Si had 4 O at 1.61 to 1.64 Å, and lies 0.7 Å off the site, and 3 O atoms have moved 1.1 to 1.5 Å off their sites, and two O have formed a bond of 1.54 Å.", "At a charge of 0 the defect can capture an electron from the conduction-band bottom, which frees 3.90 eV. The atoms then move, by 4.3 amu^½ Å in mass-weighted distance, and give 1.41 eV to phonons, so the emission peaks at 2.49 eV. Of that relaxation, 0.41 eV is the correction for the cell's size, mostly for the ions' polarisation beyond it. The motion and its forces are only those within the cell. By the forces that set off that motion, the phonons' mean energy is 53 meV, and so the Huang–Rhys factor is 26. That makes the band 0.65 eV wide at half its height in the cold, and 0.73 eV at 300 K. The two states' parabolas cross 1.1 eV up, which is the classical barrier to capture without light. Any error in HSE06's gap passes into these energies. Stiff modes rule the phonons' mean energy, so the Huang–Rhys factor is a lower bound. The electron is taken from its band's edge, though by this method it first traps itself in this crystal, by 0.67 eV, which would lower the zero-phonon line by as much. In our tests in GaN, this method's emission peaks were 0.15 to 0.9 eV too low.", "At a charge of +1 at least one starting structure didn't settle, or rearranged the whole cell, and is left out.", "The closed shell at a charge of +1 came out unstable beside a stable open one, from whose structure it wasn't started. So a lower form or spin of it may have been missed, and its energy and levels aren't settled. By this method a hole also traps itself in the perfect crystal, by 1.06 eV, so no more than the rest of its depth binds it to the defect.", "These numbers aren't settled, and are only for information. With the Fermi level at the valence-band top, the formation energy came out at 1.89 eV at a charge of +1.", "O₂ is taken as no richer than at 1000 K and 1 bar, and all else is at 0 K. With the Fermi level less than 1.82 eV below the conduction-band bottom its energy is below zero, so it would form until it had pushed the Fermi level back. The supercell's shape and volume were held, and the strain around this Ga reaches its images, so the formation energies may be too high or too low.", "The remark that a lower form exists rests on a run at a charge of −3, beyond the charges that were calculated here. So a further charge may be stable, but that doesn't show a lower form at any of these.", "With two or more holes, this defect may have a lower structure than the search found, since two O atoms can then bond, and not every pair was tried. So the values that this is likeliest to change aren't given, and the others are for the structures that were found.", "The remaining notes are on the crystal's structure and ground state.", "The crystal lies 19 meV per atom above another structure of this formula, one from the Materials Project in space group P2_1/c."]}, "run_times": {"this_property": ["Our DFT code, r²SCAN single point (52 atoms, 18 k-points): 10 s on 16 vCPUs (AMD EPYC).", "Our DFT code, HSE06 single point (52 atoms, 8 k-points): 2.1 min on 32 vCPUs (AMD EPYC).", "Our DFT code, r²SCAN single point with band energies (52 atoms, 36 k-points, bands at 4 k-points): 16 s on 16 vCPUs (AMD EPYC).", "Our DFT code, r²SCAN DFPT Γ-point phonons, permittivity and Born charges with their ground state (52 atoms, 18 k-points, further k-points of its own for the field's response): 3.8 min on 16 vCPUs (AMD EPYC).", "pydefect, finite-size charge corrections, 31 runs: 2 to 4 s each on 4 vCPUs (AMD EPYC), summing to 87 s.", "Our DFT code, r²SCAN single point, 7 runs (104 atoms, 1 k-point): from 36 s (charged cell) to 2.2 min (spin-polarised) on 4 vCPUs (Intel Xeon), summing to 8.0 min.", "Our DFT code, r²SCAN single point with band energies (52 atoms, 36 k-points, bands at 12 k-points): 89 s on 4 vCPUs (Intel Xeon).", "Its runs, timed or not, include those on the perfect crystal, and any on an element, but not those behind its hull of competing phases."]}}